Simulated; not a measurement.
{"material": "Fm-3m Ni(100) on I4₁md NbP(001)", "family": "joints between two conductors", "design": {"substrate": "NbP", "film": "Ni", "fit": 1}, "method": "One abrupt interface between two stoichiometric slabs in vacuum, at 0 K, with the film strained to the substrate. Indices are on the axes of each space group's standard setting. Each crystal was relaxed beforehand in r²SCAN+rVV10 in VASP. The learned potential PET-MAD ranked its faces and endings, and with D3 chose the arrangement, and but for magnetic metals and some other magnets set the film's thinning and inner displacements and each slab's far face, which DFT holds as they are. On earlier builds of our DFT code (PAW, 480 eV, dipole correction), r²SCAN+rVV10 first relaxed up to 6 Å on each side of the interface, and the same atoms of each slab alone, for up to three pairs of endings. The reported pair is the one that then had the highest work of separation less the cost of its two cuts, which is the potential's less what the bare slabs gain in DFT. The (001) of NbP is cut with its metal outermost. Wherever its bare slab's outer plane isn't yet wholly of P, the method starts that slab again with its outer bilayer slid and turned over, so that each Nb lies over an atom of P in the next bilayer, and each P over one of Nb. The film is then joined to the substrate again. PET-MAD, with D3, tries 48 placings of the two relaxed slabs as rigid bodies, and r²SCAN+rVV10 relaxes the best. That cell ends 1.42 J/m² below the first, so it's reported, and its positions from the learned potential are that placing's. In the reported joined cell, NbP's outer plane is wholly of P. The other bare slab is the search's own, and may not be its lowest.", "check_against_measurements": {"summary": "The works were compared with published values for 30 pairs. The 6 pairs of solid elements, whose values rest on estimated surface energies, were 0.27 J/m² off (root mean square), but the 24 of a metal on a carbide, nitride or boride, mostly measured as liquid drops and then raised by 28% (the median by which the solid metals' calculated surface energies exceed their liquids' measured surface tensions), were 1.3 J/m² too high on average, and their differences hardly beat predicting none (1.15 against 1.26 J/m²). The work functions of 41 faces, nearly all of elements, were 0.31 eV off, and 0.11 eV too low on average. Works between other compounds, and the distance, are unchecked. About a fifth of the library was added after this comparison: most of its magnets, ordered alloys and semimetals, every crystal of over 24 atoms, and those with Pr, Nd or a noble gas.", "properties": {"work of separation": {"bar": "missed, with an error in a change of 1.18 J/m², against a bar of 0.45 and 1.44 for predicting no change", "least_change_taken_as_resolved": "1.45 J/m²"}, "contact potential": {"bar": "missed, with an error in a change of 0.41 eV, against a bar of 0.30 and 0.82 for predicting no change", "least_change_taken_as_resolved": "0.45 eV"}}}, "warnings": ["Nothing tests how far the two crystals would react in time, or whether this interface could be grown. Other faces, endings or oxygen contents can give very different values."], "caution": "Some of these results are doubtful; see the notes after them.", "substrate": {"formula": "NbP", "space_group": "I4_1md", "lattice_lengths_A": [3.334, 3.334, 11.399], "face": "(001)", "cells_in_the_ending": 1, "outer_planes_before_relaxing": "Nb, P at 0.9 Å, Nb at 2.8 Å", "on_the_relaxed_bare_face": "each element's outermost atom lies at a depth of 0.0 Å for P and 0.9 Å for Nb", "bare_work_function_eV": 4.6}, "film": {"formula": "Ni", "space_group": "Fm-3m", "lattice_lengths_A": [3.469, 3.469, 3.469], "face": "(100)", "cells_in_the_ending": 1, "outer_planes_before_relaxing": "Ni, Ni at 1.7 Å", "note": "The lattice lengths are the unstrained crystal's, and the bare levels the strained film's.", "bare_work_function_eV": 5.19}, "fit": "2 cells of Ni(100) on 1 of NbP(001), with [010] along [010], in 11.1 Å² and 24 atoms; the film is strained by −3.9% and −3.9% in the plane and +4.3% along its normal", "values": {"work_of_separation_J_per_m2": 4.89, "shortest_distance_across_A": 2.22, "contact_potential_eV": 0.59}, "standard_errors": {}, "definitions": {"work_of_separation_J_per_m2": "The energy to part the interface into two relaxed slabs, with the film still strained.", "shortest_distance_across_A": "The shortest distance between an atom of the substrate and one of the film.", "contact_potential_eV": "The film's work function less the substrate's, on the bare faces that join."}, "search": ["the learned potential PET-MAD, with D3's dispersion, relaxed 32 placings, and has a work of separation of 5.57 J/m² for the first joined cell, against its own bare slabs", "NbP ends, before relaxing and in one cell of its face, in Nb, P at 0.9 Å, Nb at 2.8 Å", "in the search, ferromagnetic Ni kept its bulk's structure throughout"], "other_endings": [], "bonding": "shortest distance across 2.22 Å (Ni–P, the film's atom first); contacts within 1.17 times their covalent radii and 0.7 Å of both atoms' shortest: Ni–P 36.0 per nm² at 2.22–2.23 Å, Ni–Nb 36.0 per nm² at 2.87–2.88 Å", "structure": {"cell_A": [[3.334, 0.0, 0.0], [0.0, 3.334, 0.0], [0.0, 0.0, 38.4]], "symbols": "P Nb P Nb P Nb P Nb P Nb Ni Ni Ni Ni Ni Ni Ni Ni Ni Ni Ni Ni Ni Ni", "substrate_atoms": 10, "positions_from_the_learned_potential_A": [[1.67, 1.66, 7.01], [0.0, 3.33, 7.89], [0.0, 1.66, 9.83], [1.67, 3.33, 10.8], [0.0, 0.0, 12.69], [1.67, 1.67, 13.63], [1.67, 0.0, 15.52], [0.0, 1.67, 16.42], [0.0, 1.67, 19.12], [1.67, 3.33, 18.25], [1.67, 1.67, 31.39], [1.67, 3.33, 29.58], [1.67, 1.67, 27.77], [1.67, 3.33, 25.96], [1.67, 1.67, 24.15], [1.67, 3.33, 22.34], [1.67, 1.67, 20.58], [0.0, 3.33, 31.39], [0.0, 1.67, 29.58], [0.0, 3.33, 27.77], [0.0, 1.67, 25.96], [0.0, 3.33, 24.15], [0.0, 1.67, 22.34], [0.0, 3.33, 20.58]], "relaxed_positions_A": [[1.67, 1.66, 7.01], [0.0, 3.33, 7.89], [0.0, 1.66, 9.83], [1.67, 3.33, 10.8], [0.0, 0.0, 12.69], [1.67, 1.67, 13.63], [1.67, 0.0, 15.52], [-0.0, 1.67, 16.4], [-0.0, 1.67, 19.1], [1.67, 3.34, 18.23], [1.67, 1.67, 31.41], [1.67, 3.34, 29.61], [1.67, 1.67, 27.8], [1.67, 3.34, 25.99], [1.67, 1.67, 24.19], [1.67, 3.34, 22.4], [1.67, 1.67, 20.57], [-0.0, 3.34, 31.41], [-0.0, 1.67, 29.61], [-0.0, 3.34, 27.8], [-0.0, 1.67, 25.99], [-0.0, 3.34, 24.19], [-0.0, 1.67, 22.42], [-0.0, 3.34, 20.57]], "largest_force_eV_per_A": 0.025}, "notes_on_the_results": {"warnings": ["The joined cell has rearranged, moving an atom of Nb in NbP by 2.0 Å, and another search could end elsewhere.", "Alone, the slab of NbP has rearranged, moving an atom of Nb by 2.0 Å, much as in the joined cell. Its bare levels are that slab's, and the work is measured against it.", "The new slab is one more start, and not a search of the face's reconstructions, and the second joined cell is one more placing. A lower joined cell would have a higher work, and could have another line-up and dipole. The comparison with measurements had each search's own bare slabs and joined cell, so it doesn't test a work that is found this way."]}, "run_times": ["structure search with the learned potential PET-MAD and D3 (24 atoms): 49 s on 16 vCPUs (Intel Xeon).", "r²SCAN+rVV10 relaxation of a slab in our DFT code (24 atoms): 1,078 s on 16 vCPUs (Intel Xeon).", "r²SCAN+rVV10 single point of a slab in our DFT code, 3 runs (10 to 24 atoms): 7 to 141 s each on 16 vCPUs (AMD EPYC, Intel Xeon).", "r²SCAN+rVV10 relaxation of a slab in our DFT code, 2 runs (10 to 14 atoms): 37 to 57 s each on 16 vCPUs (AMD EPYC, Intel Xeon).", "r²SCAN+rVV10 single point of a slab, with spin, in our DFT code, 3 runs (14 to 24 atoms): 59 to 217 s each on 8 vCPUs (AMD EPYC).", "r²SCAN+rVV10 single point of a slab in our DFT code, 2 runs (10 atoms): 9 to 12 s each on 8 vCPUs (AMD EPYC).", "r²SCAN+rVV10 relaxation of a slab in our DFT code, 2 runs (10 to 24 atoms): 32 to 313 s each on 8 vCPUs (AMD EPYC).", "search of a film's placings with the learned potential PET-MAD and D3 (24 atoms): 38 s on 16 vCPUs (Intel Xeon)."]}